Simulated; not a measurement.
{"formula": "La4Co2In5", "space_group": "P2/m", "property": "orbital make-up of the electronic states", "method": {"name": "r²SCAN, with Löwdin's projections of the states", "program": "our DFT code", "known_error": "In our tests on 61 crystals, our DFT code and VASP agreed within 0.05 eV on a centre and 1 point on a share nine times in ten, but another choice of orbitals often changes a share by 10 to 60% of itself, and typically moves a centre by 0.1 eV, or by 0.3 for an early metal's d and 0.7 for a metal's p."}, "notes": ["Our DFT code projects the states on free atoms' orbitals, made orthogonal by Löwdin's method, and our own script averages over energy, so counts and shares are approximate.", "A shell's centre is the mean energy of the middle 80% of its filled states, over all its element's atoms, and its marks are the means around their 10% and 90% points. Its count includes its share of the bonds, so a formally empty shell has one too.", "Energies are from the Fermi level, and states are counted down to −12 eV, or −17 for La 5d, In 5s and In 5p. A shell may have gaps between its marks, so its centre is a mean and needn't be a level. Weight in a distant band can pull a mark far out, and the centre too.", "Densities of states are of both spins, and are converged to about 5%, except beside narrow peaks and in dips. Those at the Fermi level are averaged over about 0.1 eV, so beside a steep edge they take in its tail.", "The rest of the states lies in shells that aren't named, such as most elements' outer s, or in no orbital, as between the atoms. Most metals' empty p shells aren't projected on, so their neighbours' counts and shares take in part of that weight.", "The d shell of La is wide enough to take in part of the neighbours' states, so its weight in the filled states and at the Fermi level can be too high.", "The f shell of La is empty in the free atom, so its count is mixed in from other states, and its weight in the filled states and at the Fermi level depends much on the projection.", "These states are calculated without spin–orbit coupling, which would split In 5p.", "The remaining notes are on the crystal's structure and ground state.", "r²SCAN puts the magnetic metals Cr, Fe and Co too low in energy beside many of their compounds, so one that has been made can seem unstable, most of all where that element is among its competing phases.", "r²SCAN can give a metal moments that are too large, or that the real one lacks, and can choose the wrong order."], "caution": "The crystal's structure or ground state is in some doubt; see the notes after the results.", "values": {"filled_shells": {"La 5d": {"electrons_per_atom": 2.3, "centre_eV": -1.89, "lower_mark_eV": -4.9, "upper_mark_eV": -0.4}, "La 4f": {"electrons_per_atom": 0.2, "centre_eV": -1.16, "lower_mark_eV": -3.2, "upper_mark_eV": -0.2}, "Co 3d": {"electrons_per_atom": 7.8, "centre_eV": -1.94, "lower_mark_eV": -3.1, "upper_mark_eV": -0.8}, "In 5s": {"electrons_per_atom": 1.2, "centre_eV": -5.29, "lower_mark_eV": -7.3, "upper_mark_eV": -2.6}, "In 5p": {"electrons_per_atom": 2.0, "centre_eV": -1.96, "lower_mark_eV": -5.7, "upper_mark_eV": -0.4}}, "states_at_the_fermi_level_per_eV_per_atom": 0.65, "mean_states_per_eV_per_atom_in_ranges_from_the_fermi_level": {"−1.5 to 0 eV": 0.95, "−0.3 to 0 eV": 0.64, "0 to 0.3 eV": 0.7, "0 to 1.5 eV": 0.7}, "shares_at_the_fermi_level_percent": {"La 5d": 38, "In 5p": 33, "Co 3d": 14, "La 4f": 5, "In 5s": 3, "the rest": 7}, "states_at_the_fermi_level_per_eV_per_atom_of_its_element": {"La 5d": 0.67, "La 4f": 0.094, "Co 3d": 0.5, "In 5s": 0.04, "In 5p": 0.48}}, "structure": {"cell": {"a": 7.983, "b": 3.723, "c": 9.977, "beta": 95.87}, "sites": [["La", "2m", 0.2624, 0, 0.5544], ["La", "2m", 0.3394, 0, 0.1506], ["Co", "2n", 0.4439, 0.5, 0.3834], ["In", "1b", 0, 0.5, 0], ["In", "2n", 0.0535, 0.5, 0.3045], ["In", "2n", 0.3083, 0.5, 0.8463]], "relaxed_in": "r²SCAN", "starting_structure": "a calculated one from the Alexandria database"}, "ground_state": {"method": "r²SCAN", "program": "our DFT code", "energy_above_hull_meV_per_atom": 167, "magnetic_order": "ferromagnetic", "kind_of_order_is_decided_in_this_method": false}, "notes_on_the_results": {"notes": ["Within 1.5 eV of the Fermi level the density of states, per eV and atom and averaged over about 0.1 eV, is highest (1.29) at −1.30 eV. It stays above half of that from −2.83 to −0.18 eV, which reaches beyond those 1.5 eV. Within 1.5 eV of the Fermi level it is lowest (0.56) at +0.60 eV.", "The remaining notes are on the crystal's structure and ground state.", "The magnetic order is undecided, since the lowest states are too close to rank with confidence."]}, "run_times": {"this_property": ["Our DFT code, r²SCAN single point with density of states (11 atoms, 200 k-points, 1,134-point k-mesh for the density of states, spin-polarised): 1.8 min on 16 vCPUs (AMD EPYC)."]}}